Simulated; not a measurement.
{"formula": "ZnAl4As4Se", "space_group": "R3m", "property": "Bader charges", "method": {"name": "r²SCAN, with Bader's analysis of the density", "program": "our DFT code", "known_error": "In our tests on over 100 crystals, our DFT code's and VASP's mean charges of an element differed by 0.01 e in the median, and by about 0.3 e at most, in perchlorates, where our DFT code's match a calculation with all the electrons."}, "notes": ["Sites are numbered by element in the order of the structure's list, and are given only where an element's atoms differ by 0.05 e or more.", "A Bader charge is not an oxidation state: in a salt it's usually smaller, and in an alloy it also counts how the atoms share the space.", "Our own script averages the atoms' charges, and gives any maximum of the density on a bond between two like atoms of a non-metal or metalloid to those atoms.", "The remaining notes are on the crystal's structure and ground state.", "The gap in r²SCAN is typically 20 to 30% too narrow, by our tests."], "values": {"mean_charges_e": {"Zn": 0.75, "Al": 2.09, "As": -2.0, "Se": -1.1}, "charges_of_unlike_sites_e": {"As1": -1.78, "As2": -2.08, "As3": -2.08, "As4": -2.08}, "mean_basin_volumes_Å3": {"Zn": 15.3, "Al": 7.3, "As": 37.9, "Se": 32.4}}, "structure": {"cell": {"a": 4.014, "c": 49.143}, "sites": [["Zn", "3a", 0, 0, 0], ["Al", "3a", 0, 0, 0.1985], ["Al", "3a", 0, 0, 0.3984], ["Al", "3a", 0, 0, 0.5984], ["Al", "3a", 0, 0, 0.7984], ["As", "3a", 0, 0, 0.0488], ["As", "3a", 0, 0, 0.2489], ["As", "3a", 0, 0, 0.4487], ["As", "3a", 0, 0, 0.8487], ["Se", "3a", 0, 0, 0.6476]], "relaxed_in": "r²SCAN", "starting_structure": "a calculated one, made by putting other elements into a structure from the Materials Project or the Crystallography Open Database and relaxing it with the learned potential PET-OMat"}, "ground_state": {"method": "r²SCAN", "program": "our DFT code", "energy_above_hull_meV_per_atom": 4, "magnetic_order": "none"}, "run_times": {"this_property": ["Our DFT code, r²SCAN single point with Bader charges (10 atoms, 196 k-points): 13 s on 4 vCPUs (AMD EPYC)."]}}